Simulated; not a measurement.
{"formula": "Be2Ge2AsP3", "space_group": "C2", "property": "large polarons", "method": {"name": "r²SCAN, by Fröhlich's model and Feynman's solution of it, from the band masses, the Born charges and the vibrations at Γ", "program": "dft", "known_error": "In our tests on six simple semiconductors and halides, the electrons' coupling lay within 20% of the value that follows from measurements in five (listed by Devreese, arXiv:cond-mat/0004497) and was half of it in CuCl (whose measured phonon we took from memory), and holes, edges of d or f bands and compounds of Pb, Bi or Po weren't tested."}, "notes": ["Spin–orbit coupling is left out. Where an edge is made of the levels of As, other than s levels, it can change that carrier's mass severalfold, and the other values change with the mass.", "Masses are in electron masses, at the polar phonons' energy from each band edge, and α is the Fröhlich coupling. The model leaves out short-range forces, which can trap a carrier whatever its α.", "Here k is in the reciprocal vectors of the cell that is given."], "caution": "Some of these results are doubtful; see the notes after them.", "structure": {"cell": {"a": 11.738, "b": 5.235, "c": 5.241, "beta": 116.48}, "sites": [["Be", "4c", 0.1283, 0, 0.87], ["Ge", "4c", 0.1264, 0.513, 0.3815], ["As", "2a", 0, 0.2265, 0], ["P", "2b", 0, 0.7838, 0.5], ["P", "4c", 0.25, 0.2572, 0.7739]], "relaxed_in": "r²SCAN", "starting_structure": "a calculated one from the Open Quantum Materials Database"}, "values": {"electron_frohlich_coupling": 0.118, "electron_polaron_binding_meV": 5.4, "electron_polaron_mass_m_e": 0.42, "hole_frohlich_coupling": 0.119, "hole_polaron_binding_meV": 5.5, "hole_polaron_mass_m_e": 0.36, "mean_longitudinal_polar_phonon_meV": 46}, "ground_state": {"method": "r²SCAN", "program": "dft", "energy_above_hull_meV_per_atom": 4, "magnetic_order": "none"}, "notes_on_the_results": {"notes": ["ε∞ is 9.96 and ε₀ is 11.1, and 1/ε∞ − 1/ε₀, as a mean over directions, is 0.0103. The longitudinal polar modes that screen most lie between 26 and 75 meV.", "Electrons, at a point near k = (0.89, 0, 0): the conductivity mass is 0.41, and α uses ⟨√m⟩² = 0.40. Summed over the polar modes, α is 0.12, and with a mean phonon of 46 meV the length √(ħ/2mω) is 14.4 Å. The polaron is bound by 5.4 meV, and its mass is 0.42. By direction and band, the masses run from about 0.27 to 1.5 or more, so one mass stands for them only roughly.", "Holes, at Γ: the conductivity mass is 0.35, and α uses ⟨√m⟩² = 0.42, over 2 bands. Summed over the polar modes, α is 0.12, and with a mean phonon of 46 meV the length √(ħ/2mω) is 14.0 Å. The polaron is bound by 5.5 meV, and its mass is 0.36. With the band's anisotropy, the coupling adds to the polaron's mass, to first order, as α = 0.14 would in a round band. By direction and band, the masses run from about 0.15 to 1.9 or more, so one mass stands for them only roughly.", "Each band within 0.12 eV of an edge is calculated out to 0.4 Å⁻¹ from it, and interpolated smoothly between the calculated directions. The conductivity mass is from the carriers' mean squared speed in those bands, by Boltzmann's weights. Their kT is set to two fifths of the phonons' energy, so that a parabolic band's current would be carried at that energy.", "For the coupling and the range of masses, a band is taken as a parabola in each direction, which understates α and the polaron's mass where it flattens further out. Where it doesn't reach the phonons' energy, the parabola is fitted where it comes nearest to that, and is rough. In the coupling, a split-off band counts by its Boltzmann factor at 300 K, or is left out if it's over 0.04 eV away and flat in some direction. A polaron's mass is the conductivity mass times the factor that Feynman's whole solution gives for the ellipsoid that best fits its band.", "With so narrow a calculated gap, ε∞ and a light band's mass can be far off, and the polarons' values with them.", "The remaining notes are on the crystal's structure and ground state.", "At its size, the gap in r²SCAN is typically 20 to 40% too narrow, by our tests, and can be under half the real one."]}, "run_times": {"this_property": ["r²SCAN DFPT Γ-point phonons, permittivity and Born charges with their ground state (8 atoms, 147 k-points, 256-point k-mesh for the field's response in a reduced basis): 4.5 min on 16 vCPUs (AMD EPYC).", "r²SCAN single point with band energies (8 atoms, 72 k-points, bands at 197 k-points): 7 s on 16 vCPUs (AMD EPYC).", "r²SCAN single point with band energies, 3 runs (8 atoms, 72 k-points): from 3 s (bands at 1 k-point) to 11 s (bands at 105 k-points) on 4 vCPUs (AMD EPYC), summing to 18 s.", "Together these used 76 vCPU-minutes."]}}